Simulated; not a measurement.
{"formula": "K", "space_group": "Im-3m", "property": "the elastic constants, and the bulk, shear and Young's moduli", "method": {"name": "small strains, starting from the crystal as relaxed in optB88-vdW", "program": "VASP 6.6.1", "run_in": "optB88-vdW", "as_run": ["VASP strained the relaxed crystal, in optB88-vdW."], "in_general": "The cell is strained slightly along each independent direction, its atoms are relaxed, and the elastic constants are read from the stresses, in the ground state's own method and magnetic order. The moduli are Hill's means for a dense polycrystal at 0 K. They say how a perfect crystal gives at first, and nothing of when it yields or breaks. Our DFT code, VASP or ABINIT gives the forces and stresses, and our own scripts fit the constants to them. Outside our DFT code they also relax the atoms, and they correct VASP's stress for its cutoff."}, "notes": ["VASP strained the relaxed crystal, in optB88-vdW."], "caution": "Some of these results are doubtful; see the notes after them.", "structure": {"cell": {"a": 5.162}, "sites": [["K", "2a", 0, 0, 0]], "relaxed_in": "optB88-vdW", "starting_structure": "a measured one from the Crystallography Open Database"}, "values": {"bulk_modulus_in_GPa": 4, "shear_modulus_in_GPa": 1, "Young's_modulus_in_GPa": 4}, "notes_on_the_results": {"notes": ["Elastic constants in GPa (atoms relaxed under strains of about 2%): C₁₁ = 4.5, C₁₂ = 3.7, C₄₄ = 2.9.", "A polycrystal, by Hill's mean: bulk modulus 4.0 GPa, shear modulus 1.3 GPa, Young's modulus 3.5 GPa, Poisson's ratio 0.35. The crystal is so anisotropic that the mean is only a rough guide, since Reuss's and Voigt's bounds put the shear modulus between 0.8 and 1.9 GPa."]}, "run_times": {"this_calculation": ["The learned potential PET-OMat, finite-difference Hessian to precondition DFT's relaxation, 2 runs (1 atom): 1 s each on 4 vCPUs (AMD EPYC).", "VASP, optB88-vdW relaxation in a fixed cell for the elastic constants, 2 runs (1 atom, 18×18×18 k-mesh, 1 step): 53 to 79 s each on 16 vCPUs (AMD EPYC).", "Together these used 35 vCPU-minutes."]}}